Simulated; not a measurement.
{"formula": "ZnInGeAs3", "space_group": "Cm", "property": "Seebeck coefficient against doping and temperature", "of": {"carriers": "electrons"}, "method": {"name": "Boltzmann equation at a constant relaxation time, on HSE06's bands with spin–orbit coupling, as our own script fitted them to its levels and r²SCAN's", "program": "The DFT code and BoltzTraP2 26.3.1", "known_error": "In our tests on five undoped semimetals at 300 K, it had the wrong sign in two, and missed the measured coefficients by 8 to 79 μV/K, while it gave another, Fe₂VAl, a false gap of about 1 eV. In later tests with the DFT code on ScAs and WSi₂, whose bands overlap by over 1 eV, it had the right signs, and missed their small coefficients by up to 7 μV/K. In our tests on 16 doped crystals with gaps under 1 eV in r²SCAN, it missed 66 measured coefficients by 20 μV/K in the median, and nine in ten by under 70."}, "notes": ["BoltzTraP2 interpolated the bands from 552 k-points that symmetry leaves distinct, and misses further points near the edges by about 3 meV.", "The undoped values hang on the gap, and the coefficient above all on the assumption that electrons and holes have the same relaxation time. At 300 K they hold only for a perfect crystal, since a real one's defects can outnumber so few carriers.", "Each mass is that of one parabolic band with as many electrons and the same conductivity or Seebeck coefficient. Those are of the electrons alone, and count the undoped crystal's own among them.", "The values without an axis are for grains of all orientations side by side. In so low a symmetry the axes are the conductivity's principal ones, which are found anew at each doping and temperature.", "While one sign of carrier conducts, the coefficient depends on how the relaxation time changes with energy, and not on its length. The second set of values has scattering in proportion to the density of states, which in doped crystals missed measurements by more, nearly always falling short, and sometimes had the wrong sign.", "Doping only moves the Fermi level in the static crystal's bands, which is crude at 10²¹ per cm³. Phonon drag and polarons are left out, and whether the crystal can be so doped or so heated isn't calculated."], "caution": "Some of these results are doubtful; see the notes after them.", "structure": {"cell": {"a": 13.531, "b": 4.082, "c": 5.804, "beta": 115.29}, "sites": [["Zn", "2a", 0, 0, 0], ["In", "2a", 0.3321, 0, 0.3172], ["Ge", "2a", 0.662, 0, 0.6373], ["As", "2a", 0.1545, 0, 0.8793], ["As", "2a", 0.5065, 0, 0.229], ["As", "2a", 0.8328, 0, 0.5982]], "relaxed_in": "r²SCAN+rVV10", "starting_structure": "a calculated one from the Alexandria database"}, "values": {"net_doping_per_cm3": [1e+18, 1e+19, 1e+20, 1e+21], "seebeck_coefficient_microvolt_per_K": {"300 K": [-127, -101, -55, null], "600 K": [-257, -189, -108, null], "900 K": [-166, -247, -154, null]}, "seebeck_coefficient_with_scattering_by_density_of_states_microvolt_per_K": {"300 K": [-49, 59, -12, null], "600 K": [-134, 1, 0, null], "900 K": [-134, -61, 6, null]}, "seebeck_coefficient_by_axis_microvolt_per_K": {"best conducting": {"300 K": [-127, -112, -62, null], "600 K": [-258, -208, -122, null], "900 K": [-156, -267, -172, null]}, "second": {"300 K": [-125, -91, -50, null], "600 K": [-253, -174, -95, null], "900 K": [-160, -228, -132, null]}, "third": {"300 K": [-128, -89, -40, null], "600 K": [-260, -164, -77, null], "900 K": [-207, -216, -111, null]}}, "conductivity_over_relaxation_time_1e18_per_ohm_m_s": {"300 K": [0.51, 2.6, 14, null], "600 K": [0.36, 2.2, 14, null], "900 K": [0.82, 1.9, 13, null]}, "conductivity_over_relaxation_time_by_axis_1e18_per_ohm_m_s": {"best conducting": {"300 K": [0.7, 3.7, 25, null], "600 K": [0.53, 3.3, 24, null], "900 K": [1.4, 3.2, 24, null]}, "second": {"300 K": [0.51, 2.5, 12, null], "600 K": [0.35, 2.0, 11, null], "900 K": [0.7, 1.6, 9.9, null]}, "third": {"300 K": [0.33, 1.6, 6.7, null], "600 K": [0.22, 1.2, 6.0, null], "900 K": [0.4, 0.98, 5.2, null]}}, "undoped_seebeck_coefficient_microvolt_per_K": {"300 K": -274, "600 K": -160, "900 K": -125}, "undoped_seebeck_coefficient_with_scattering_by_density_of_states_microvolt_per_K": {"300 K": -423, "600 K": -209, "900 K": -144}, "undoped_seebeck_coefficient_by_axis_microvolt_per_K": {"best conducting": {"300 K": -164, "600 K": -106, "900 K": -109}, "second": {"300 K": -364, "600 K": -191, "900 K": -122}, "third": {"300 K": -436, "600 K": -269, "900 K": -189}}, "undoped_conductivity_over_relaxation_time_1e18_per_ohm_m_s": {"300 K": 0.0051, "600 K": 0.17, "900 K": 0.76}, "undoped_conductivity_over_relaxation_time_by_axis_1e18_per_ohm_m_s": {"best conducting": {"300 K": 0.0079, "600 K": 0.26, "900 K": 1.3}, "second": {"300 K": 0.0047, "600 K": 0.15, "900 K": 0.64}, "third": {"300 K": 0.0028, "600 K": 0.087, "900 K": 0.35}}, "undoped_carriers_of_each_sign_per_cm3": {"300 K": 6400000000000000.0, "600 K": 3.8e+17, "900 K": 2.8e+18}, "fermi_level_above_the_conduction_band_bottom_eV": {"300 K": [0.08, 0.2, 0.36, null], "600 K": [0.01, 0.14, 0.34, null], "900 K": [-0.02, 0.08, 0.3, null]}, "conductivity_mass_in_electron_masses": {"300 K": [0.055, 0.11, 0.19, null], "600 K": [0.089, 0.13, 0.2, null], "900 K": [0.14, 0.16, 0.22, null]}, "seebeck_mass_in_electron_masses": {"300 K": [0.048, 0.17, 0.4, null], "600 K": [0.11, 0.2, 0.43, null], "900 K": [0.23, 0.28, 0.46, null]}, "highest_power_factor_over_relaxation_time_1e10_W_per_m_K2_s": {"300 K": 5.1, "600 K": 19, "900 K": 36}, "doping_at_that_power_factor_per_cm3": {"300 K": 3e+20, "600 K": 3e+20, "900 K": 3e+20}, "seebeck_coefficient_at_that_power_factor_microvolt_per_K": {"300 K": -38, "600 K": -73, "900 K": -102}, "with_a_coefficient_of_at_least_100_microvolt_per_K": {"highest_power_factor_over_relaxation_time_1e10_W_per_m_K2_s": {"300 K": 2.8, "600 K": 17}, "doping_at_that_power_factor_per_cm3": {"300 K": 1e+19, "600 K": 1e+20}, "seebeck_coefficient_at_that_power_factor_microvolt_per_K": {"300 K": -100, "600 K": -100}}, "gap_of_these_bands_eV": 0.25}, "ground_state": {"method": "r²SCAN+rVV10", "program": "dft", "energy_above_hull_meV_per_atom": 26, "magnetic_order": "none"}, "notes_on_the_results": {"notes": ["The bands are r²SCAN's, corrected by a fit to HSE06's own levels at 81 k-points. Near the edges the fit misses a point that is left out of it by about 29 meV, on average.", "The bands have a gap of 0.25 eV, against a gap of 0.02 eV in r²SCAN with spin–orbit coupling. HSE06 was made self-consistent on a thin k-mesh, which can widen a narrow gap by about 0.05 eV.", "Within 0.3 eV of their bottom, the conduction bands have minima at Γ (one valley) and at a point near k = (1.29, 0, −0.32) (2 valleys, 0.18 eV higher). Here k is in the reciprocal axes of the conventional cell. Valleys with a barrier of under 15 meV between them count as one.", "If the real crystal has a gap, even HSE06 may leave it too narrow or closed, since the structure was relaxed without one, which can move the bonds that set it.", "The undoped crystal's own electrons and holes change the coefficient by 10 μV/K or more up to 10¹⁸ per cm³ at 600 K and up to 10¹⁹ at 900 K, and the second set's often at heavier doping and lower temperature too. Those values hang on the gap, and on giving electrons and holes the same relaxation time.", "A null Seebeck coefficient at one doping is where the Fermi level would lie over 0.5 eV beyond the gap, which wasn't calculated.", "The highest power factor is sought among the dopings of 10¹⁷ to 10²¹ per cm³ that give the coefficient the carriers' own sign, and leave the Fermi level within 0.5 eV of the gap. At 300 and 600 K it is still rising at one of those limits. At 300 and 600 K its coefficient is under 100 μV/K in size, so the carriers' own conduction of heat would leave a poor thermoelectric.", "The remaining notes are on the crystal's structure and ground state.", "The ground state's bands, in r²SCAN+rVV10, touch or overlap only slightly, and that functional can close a real gap."]}, "run_times": {"this_property": ["r²SCAN single point, 2 runs (6 atoms): 9 s (64 k-points) and 33 s (576 k-points) on 4 vCPUs.", "r²SCAN single point with band energies, 2 runs (6 atoms, 320 k-points): 16 s (bands at 414 k-points) and 26 s (bands at 1,353 k-points) on 16 vCPUs (AMD EPYC).", "r²SCAN single point with band energies (6 atoms, 320 k-points, bands at 15 k-points): 12 s on 4 vCPUs (AMD EPYC).", "r²SCAN+SOC single point with band energies, 10 runs (6 atoms, 360 k-points): from 22 s (bands at 15 k-points) to 45 s (bands at 128 k-points) on 16 vCPUs (AMD EPYC), summing to 5.8 min.", "Gaussian-process model of a hybrid's correction to the bands, 5 runs: 3 s each on 4 vCPUs (AMD EPYC), summing to 15 s.", "HSE06+SOC single point with band energies, 4 runs (6 atoms, 36 k-points, light settings): from 1.8 min to 2.4 min (both of those: bands at 16 k-points) on 16 vCPUs (AMD EPYC), summing to 8.4 min.", "BoltzTraP2, band interpolation and Boltzmann transport (6 atoms, 8 bands, 552 irreducible k-points): 42 s on 4 vCPUs (AMD EPYC).", "BoltzTraP2, band interpolation and search for valleys (6 atoms, 8 bands, 552 irreducible k-points): 39 s on 4 vCPUs (AMD EPYC).", "Together these used 4.1 vCPU-hours."]}}